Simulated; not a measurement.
{"formula": "Cu6MnTaSe8", "space_group": "F-43m", "property": "electric field gradients and quadrupole couplings", "method": {"name": "r²SCAN", "program": "dft", "known_error": "In our tests on 74 crystals, none a known magnet or with a U, 83 quadrupole couplings lay typically 10% from the measured ones, but small ones can be far off, and in four salts with nearly degenerate d orbitals Fe's Mössbauer splittings were mostly 1.6 to 3 times too large."}, "notes": ["The gradients are for atoms at rest. Vzz is the tensor's principal value of largest size. A coupling is the size of eQVzz/h, for the isotope's tabulated quadrupole moment Q (Stone, IAEA, INDC(NDS)-0833, 2021). A site's number counts its element's sites in the structure's order.", "Spin–orbit coupling is left out, which can move the gradients at and beside Ta. In our tests it moved some heavy elements' by next to nothing, and Bi's in Bi₂Se₃ by over half.", "The remaining notes are on the crystal's structure and ground state.", "r²SCAN can choose the wrong magnetic order, or give one to a crystal that really has none."], "caution": "The crystal's structure or ground state is in some doubt; see the notes after the results.", "values": {"sites": {"Cu": {"Vzz_1e21_V_per_m2": 0.85, "asymmetry": 0.69, "isotope": "63Cu", "quadrupole_coupling_size_MHz": 4.54, "highest_NQR_line_MHz": 2.44}, "Mn": {"Vzz_1e21_V_per_m2": -0.02, "asymmetry": 0.0, "isotope": "55Mn", "quadrupole_coupling_size_MHz": 0.157, "highest_NQR_line_MHz": 0.047}, "Ta": {"Vzz_1e21_V_per_m2": -0.031, "asymmetry": 0.0, "isotope": "181Ta", "quadrupole_coupling_size_MHz": 2.38, "highest_NQR_line_MHz": 0.509}, "Se1": {"Vzz_1e21_V_per_m2": 9.2, "asymmetry": 0.01}, "Se2": {"Vzz_1e21_V_per_m2": -8.01, "asymmetry": 0.05}}}, "structure": {"cell": {"a": 11.28}, "sites": [["Cu", "24f", 0.2487, 0, 0], ["Mn", "4a", 0, 0, 0], ["Ta", "4b", 0.5, 0.5, 0.5], ["Se", "16e", 0.1201, 0.1201, 0.1201], ["Se", "16e", 0.625, 0.625, 0.625]], "relaxed_in": "r²SCAN", "starting_structure": "a calculated one, made by putting other elements into a structure from the Materials Project or the Crystallography Open Database and relaxing it with the learned potential PET-OMat"}, "ground_state": {"method": "r²SCAN", "program": "dft", "energy_above_hull_meV_per_atom": 18, "magnetic_order": "antiferromagnetic"}, "notes_on_the_results": {"notes": ["By Löwdin's projections, Cu's d orbitals hold 9.73 electrons, and dxy + dx²−y² − (dxz + dyz)/2 − dz² is +0.01, with z along the axis of Vzz. These counts move charge from anions to cations, so they compare only between sites with like neighbours, and to about 0.03 electron. A positive imbalance makes Vzz more positive, but uneven p orbitals, which aren't counted, often outweigh it.", "The gradients are those of the magnetic state, whose order, uneven filling of the orbitals or slight distortion can give a site a gradient or an asymmetry that the structure's symmetry forbids. Where it makes a site's atoms differ, the largest is given. Vzz runs from ±0.75 to 0.85 at Cu. An NQR line leaves out the hyperfine field of that order, which would split it.", "The remaining notes are on the crystal's structure and ground state.", "The ground state's band edges weren't searched for again with spin–orbit coupling, so its gap with that may be too wide.", "Calculated moments can open a gap as narrow as this crystal's in one that is really a metal, as r²SCAN's do in TaSe₂, though a real gap may also be wider."]}, "run_times": {"this_property": ["r²SCAN single point with electric field gradients (32 atoms, 64 k-points, spin-polarised): 1.8 min on 16 vCPUs (AMD EPYC).", "r²SCAN single point (32 atoms, 64 k-points, spin-polarised): 2.5 min on 16 vCPUs (AMD EPYC).", "Together these used 68 vCPU-minutes."]}}